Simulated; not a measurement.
{"film": "Ru", "face": "Ru(0001)", "precursor": "RuH2(PF3)4", "co_reactants": ["CH3CH(CH3)OH"], "about": "A calculated cycle of thermal atomic layer deposition (ALD), in growth on one face of the film itself, so it says nothing of nucleation on another material. Its values are calculated, and use a measurement only where they say so. The precursor and the process may never have been tried, and volatility wasn't calculated. * marks an adsorbed species, (g) a gas and (s) a solid. Formulas show which atoms are joined, and no multiple bonds.", "caveat": "In rev-vdW-DF2's tests of this slab with Cl, CO and an adatom, a finer k-mesh than the energies' moved an energy of adsorption by up to 0.01 eV (0.5%), a wider cell (where the site was the same) by 0.01 eV (0.6%), and more held layers by 0.07 eV (3.3%), where the percentages are of those energies' mean size.", "series": ["Thermal ALD on Ru(0001) with CH3CH(CH3)OH, in which the metal's precursor changes", "Thermal ALD on Ru(0001) from RuH2(PF3)4, in which the co-reactant changes", "Thermal ALD from RuH2(PF3)4 and CH3CH(CH3)OH, in which the film or its face changes"], "conditions": "RuH2(PF3)4 at 10 Pa for 2 s, then CH3CH(CH3)OH at 100 Pa for 10 s, each followed by 5 s in vacuum.", "method": {"slab": "The slab was cut from the crystal at rev-vdW-DF2's lattice (a = 2.711, c = 4.276 Å), and is 6.4 Å thick, with its lowest 50% of atoms held.", "dft": "Plane-wave PAW DFT in our DFT code. Each adsorbed fragment and each step was calculated alone on a slab about 11 to 14 Å wide. Learned potentials proposed poses and paths, and rev-vdW-DF2 gave the structures and the adsorbates' harmonic vibrations. r²SCAN+rVV10, optB88-vdW and RPBE are single points on those. optB88-vdW is close kin to rev-vdW-DF2, so their agreement shows little. RPBE has no dispersion, and can leave a molecule unbound on those structures, which acts as a false barrier to its landing, so its kinetics means little for bulky precursors.", "network": "The steps were listed by rule: the loss of each ligand, the scissions of small fragments, chosen transfers of H and of ligands, and the ways to volatile products. A step outside that list may be faster. A metal complex or silane that any of our cycles doses is taken only in the pose in which it lands, even where a step makes it on the face. Some have a form that is lower by 0.2 to about 2 eV, so such a step can be far too slow. A larger ligand breaks down only by the one or two routes that a rough search with the learned potential PET-MAD found easiest, and takes H in one order. That choice matters: for one Ru precursor, adding other cycles' carbon fragments cut the growth 7 to 600 times, and the precursor's own deposition thousands of times.", "rates": "Harmonic transition-state theory, on the adsorbates' own modes less a saddle's lowest, with those under 50 cm⁻¹ raised to that, and ideal gases with their full entropy. There's no tunnelling, and equivalent paths count once. Diffusion and a molecule's landing in its adsorbed state are assumed to have no barrier. An atom joins or leaves a solid, with no barrier, as a bare adatom. On a flat face a lone one usually lies well above the solid, so the last ligand may leave more easily at a real step or island. A metal atom can also do so with one of the face's O, as at a kink, and in a further run with one halogen. Either can give etching, which may or may not be real. Where DFT's layers of a compound film's own elements, or of Al or Zn, gather into islands, atoms also pass straight between those and the solids, which can speed etching as well as growth, though a step's values are a lone adatom's. Other atoms first have to leave theirs.", "simulation": "Our own mean-field rate equations, with 15 sites a nm² and nothing fitted to measurements, ran from the clean face for up to 100 cycles. Residues can go on building up for thousands, so even a growth that isn't marked as still changing may later fall, or stop. By-products never return, one with a metal, Si or B but no C or H leaves no faster than its vapour pressure in that functional allows (where it isn't also a reactant, and the calculated solids and 100 Pa of O2 can make it up; RPBE's is often many powers of ten above the others', and can give false etching), and the face keeps its structure. In a cycle, residues stay on top and block the face, and a solid that their chemical potentials favour is only noted. The precursor was also run by itself, on the steps that all its cycles on this face share, and once more with its metal's carbides, nitrides, oxides and phosphides free to grow and one atomic layer of the film within reach. Any carbon of its own can also become graphite, with no barrier, in a third such run, and in no other. In those three its own O, and its N except on a nitride, are crowded as its other fragments are. No other solid has a surface of its own, so the model can miss the growth of an oxide that ends a real window. The cycles ended sooner only where they repeated exactly, or were very slow to integrate. Any others are marked as still changing if their deposit varied by over 5% plus 0.005 atoms a nm² in the last 30, unless they swing. A swing's mean can depend on the time steps. Bare foreign adatoms that are under 1e-20 a site name no solid, unless the face also holds islands of them, or bare carbon chains.", "crowding": "A fragment's binding weakens as in DFT's layers of it, or of one with the same two or more atoms other than H, and steeply beyond the densest, which a small cell can make too sharp for a large ligand. Any other, and NH3, is raised by the layer's spreading pressure times its van der Waals footprint, and if it's volatile by at most its binding. Any attraction in DFT's layers is left out, unless single atoms gather into islands. A gas with a calculated vapour pressure counts as volatile above 1e-4 Pa, a sharp switch that can itself start or stop the growth. Only this cycle's own layers lend their curves, so another cycle on this face may crowd the same fragment differently. A molecule that may lie on top of the layer takes almost no room, so one that evaporates slowly can pile up past a layer. A metal complex's saddle is raised as its reactants are, and any other by the mean of its two sides. There are no hydrogen bonds between unlike species, so NH3 and H2O are hindered too much. In 5678 of our rev-vdW-DF2 calculations of a fragment or a saddle in a layer of another, made after this rule was chosen, the mean rise was 0.52 eV, and 0.80 eV by this rule, whose mean error was 0.50 eV (77% of the rises' mean size). 40% of those layers were of O, CO, Cl or F, and 75% on pure metals. A full layer can jam, since a step's products need their whole size in it, which can give a false lack of growth. Growth can be very sensitive to those sizes: making one residue 7% smaller cut one cycle's a hundredfold, and giving fragments that differ only in H their own sizes, in place of one, moved some onsets by over 200 K, in several functionals alike. The model also assumes that H crowds only H, that bare metal atoms crowd only each other, that a co-reactant's own O, N, halogen, Si, B, Al or Zn species crowd only each other (but for O beside a halide or oxide precursor), and that all the rest crowd each other. In DFT's layers those groups do crowd each other. The assumption stands in for a real layer's defects and for reactions on top of it, so the groups' amounts can add up to more than a real face holds. One further run has a single group. Where a layer was calculated in two cells, and its lone fragment binds more strongly in the wider one than in the narrower, that gain is left out, as is any smaller repulsion."}, "checks_against_measurements": ["This model missed our pass mark against published processes (70% of each outcome right, and temperatures within 50 K, better than guessing their median and 75% in order). So did an earlier version, whose cases guided its changes. It ran at its own doses, on flat faces, and is fitted to no case, but wasn't built blind to any. Growth counted, self-limited or not, at any temperature that the paper tried, unless one foreign solid stayed favoured. The figures are rev-vdW-DF2's. Its new cases are too few for a pass. Of 6 processes that grew the metal, it grew it in 3, but all of those are just old cases with one more dose. In 6 that grew an oxide or a nitride, it grew no metal, but nothing else either. For 7 precursors, its temperatures of decomposition were a mean 219 K from the published ones (42% of the absolute temperature; +162 K with its sign), or 120 K (23%; +40 K) if their carbon can become graphite, against 85 K for guessing their median. Many of the published ones are only upper bounds, and one is disputed. On the old cases, which are no test of the changes, it grew the metal in 19 of the 24 that did (RPBE in 4, and rev-vdW-DF2 in 2 if every adsorbate crowds every other), and wrongly in 3 of the 11 that didn't. It was off by 78 K (16%; +58 K) in 18 lowest reported temperatures of growth, against 47 K for guessing, and by 267 K (50%; +255 K) in 8 of decomposition, or 126 K (24%; +37 K) with graphite, against 86 K. Temperatures outside 50 to 650 °C count as those ends, and without graphite 9 of the 15 precursors didn't decompose below 650 °C. Most of the processes that grew the metal burn the ligands of Ru, Rh or Ir, and none confirms the model's growth from a chloride, or of a silicide or an aluminide.", "Against the tabulated enthalpies of 26 whole reactions of 12 precursors (halides, carbonyls and RuO₄), for each molecule of precursor, the mean absolute error was 1.57 eV (47% of the mean size) in rev-vdW-DF2, 1.59 (47%) in r²SCAN+rVV10, 1.94 (57%) in optB88-vdW and 1.76 (52%) in RPBE. Every one was too far uphill in every method, so the methods' spread doesn't show this error. VASP repeated three of them in all but RPBE, and was a further 0.05 to 0.36 eV uphill (2% to 13% of the error). In rev-vdW-DF2, 93 differences between them of over 0.3 eV (5.1 on average) were 15% off, and 95% had the right sign. So rev-vdW-DF2 missed our pass mark (0.5 eV and 15%). For 3 that burn two precursors' ligands, the mean absolute error was 5.53 eV (8.9% of the mean size) in rev-vdW-DF2, 4.46 (7.1%) in r²SCAN+rVV10, 5.67 (9.1%) in optB88-vdW and 4.88 (7.8%) in RPBE. So rev-vdW-DF2 missed our pass mark (the same).", "Against 15 barriers of small molecules on Ru, Rh, Ir and NiAl, derived from measurements (three are those of functionals that match molecular beams, one of them RPBE), the mean absolute error was 0.41 eV (46% of the mean size) in rev-vdW-DF2, 0.50 (55%) in r²SCAN+rVV10, 0.35 (39%) in optB88-vdW and 0.16 (18%) in RPBE. On average rev-vdW-DF2 put the 7 from the gas 0.56 eV (77%) too low, the 5 splittings on the surface 0.29 eV (31%) too low and the 3 recombinations 0.28 eV (22%) too high. In rev-vdW-DF2, 29 differences between them of over 0.2 eV (0.87 on average) were 58% off, and 86% had the right sign. So rev-vdW-DF2 missed our pass mark (0.2 eV and 25%, with differences under 50% off and 85% right in sign). RPBE met it. Trends between faces are barely tested. No measured case had a halogen, a precursor or a large ligand, or was on Mo or a silicide.", "Against 9 binding energies of H, O and small molecules on Ru, Rh and Ir, derived from measurements, the mean absolute error was 0.33 eV (29% of the mean size) in rev-vdW-DF2, 0.49 (43%) in r²SCAN+rVV10, 0.33 (29%) in optB88-vdW and 0.29 (25%) in RPBE. In rev-vdW-DF2, all of them were too strong. RPBE's error is mostly that of NH₃ and two alkanes, which it binds too weakly or not at all. In rev-vdW-DF2, 7 differences between them of over 0.2 eV (0.61 on average) were 25% off, and 100% had the right sign. So rev-vdW-DF2 missed our pass mark (0.2 eV and 25%, with differences under 50% off and 85% right in sign). Trends between faces are barely tested. No measured case had a halogen, a precursor or a large ligand, or was on Mo or a compound."], "this_network": {"fragments": 77, "steps": {"with a saddle": 105, "with no saddle on their lowest proposed path": 4, "with an estimated top": 2, "dropped, since a fragment of theirs falls apart by itself": 1}, "layers": 13}, "how_steps_are_given": "Each functional's list is the reaction energy and the barrier (electronic, in eV), and log10 of the rate constant per second at 200, 300 and 400 °C. All are for the bare face, and count from reactants that lie apart, so crowding changes them. A rate is the constant times each reactant's coverage, and a landing's is for one site at its dose's pressure. The bonds and the prefactor are rev-vdW-DF2's, and the prefactor goes with the electronic barrier at 300 °C. The lists of fastest steps rank only scissions, chosen transfers and desorption, and not additions or most other reverse steps, which may be faster.", "cycle": {"simulation": "rev-vdW-DF2's at 50 °C", "outcome": "unlimited growth, with solid C favoured", "its last cycle's balance for each Ru atom, to two figures, without traces but with side reactions, which an endless supply of gas can make huge": "RuH2(PF3)4(g) → Ru(s) + 4 PF3(g) + H2(g)", "route": "One closed route along that cycle's net flows, for one unit of Ru. Others run beside it, so its net reaction needn't be the balance. On balance this route takes up no CH3CH(CH3)OH.", "net": {"reaction": "RuH2(PF3)4(g) → Ru(s) + 4 PF3(g) + H2(g)", "electronic energy, and free energy at 200, 300 and 400 °C with each gas at 1 bar, in eV": {"rev-vdW-DF2": [2.13, -1.07, -1.68, -2.27], "r²SCAN+rVV10": [3.19, -0.01, -0.61, -1.21], "optB88-vdW": [2.1, -1.1, -1.7, -2.29], "RPBE": [1.66, -1.54, -2.14, -2.73]}, "agreement": "The functionals agree on the sign at 300 °C, where they differ by up to 1.53 eV, or 100% of its mean size.", "by_other_methods": {"about": "Enthalpy at 298 K, partly from measurement. The gases and the solid's free atoms are in each method, in Gaussians, with rev-vdW-DF2's vibrations. The atoms condense by their elements' measured enthalpies of sublimation (CRC Handbook, 2000), and a compound forms from its elements in rev-vdW-DF2. It has no spin–orbit coupling, whose lowering of a heavy atom would put deposition further downhill. No rate or simulation uses it. Against the tabulated enthalpies of 12 reductions of gaseous halides and oxides by H₂, the mean absolute error was 0.46 eV (20% of the mean size) in ωB97M-V, 0.55 (23%) in ωB97M(2) and 0.35 (15%) in CCSD(T). So ωB97M-V missed our pass mark (0.5 eV and 15%). On the 26 reactions by which the slabs' methods were checked, the mean absolute error was 0.72 eV (21% of the mean size) in ωB97M-V, 0.85 (25%) in ωB97M(2) and 0.32 (9.4%) in CCSD(T). On the 3 that burn ligands, the mean absolute error was 1.68 eV (2.7% of the mean size) in ωB97M-V, 1.68 (2.7%) in ωB97M(2) and 0.32 (2.1%) in CCSD(T) (on the 1 that gave a value). No scored case had Rh or Ir.", "enthalpy_at_25_°C_eV": {"CCSD(T)": 2.31, "ωB97M-V": 1.9, "ωB97M(2)": 2.57}}}, "doses": [{"dose": "RuH2(PF3)4", "sum": "RuH2(PF3)4(g) → Ru(s) + 4 PF3(g) + 2 H*", "steps": [{"step": "RuH2(PF3)4(g) → RuH2(PF3)4*", "rev-vdW-DF2": [-0.66, 0.0, 3.6, 3.5, 3.5], "r²SCAN+rVV10": [-1.07, 0.0, 3.6, 3.5, 3.5], "optB88-vdW": [-0.89, 0.0, 3.6, 3.5, 3.5], "RPBE": [0.8, 0.8, -10.3, -8.6, -7.4]}, {"step": "RuH2(PF3)4* → RuH2(PF3)3* + PF3*", "note": "Its lowest proposed path had no saddle. Any further barrier is the height of a pose on that path over the lowest one. In DFT further bonds parted beyond its top.", "rev-vdW-DF2": [-3.24, 0.0, 13.0, 13.1, 13.1], "r²SCAN+rVV10": [-3.52, 0.0, 13.0, 13.1, 13.1], "optB88-vdW": [-3.0, 0.0, 13.0, 13.1, 13.1], "RPBE": [-2.78, 0.0, 13.0, 13.1, 13.1], "log10_prefactor": 13.1}, {"step": "RuH2(PF3)3* → RuH(PF3)3* + H*", "rev-vdW-DF2": [-0.18, 0.13, 11.6, 11.8, 12.0], "r²SCAN+rVV10": [-0.2, 0.14, 11.5, 11.8, 12.0], "optB88-vdW": [-0.19, 0.1, 11.9, 12.1, 12.3], "RPBE": [-0.15, 0.18, 11.0, 11.4, 11.7], "bonds_at_the_saddle": "Ru–H 2.34 Å", "log10_prefactor": 13.0}, {"step": "RuH(PF3)3* → Ru(PF3)3* + H*", "rev-vdW-DF2": [-0.15, 0.12, 11.4, 11.6, 11.8], "r²SCAN+rVV10": [-0.17, 0.12, 11.4, 11.6, 11.8], "optB88-vdW": [-0.15, 0.12, 11.4, 11.6, 11.8], "RPBE": [-0.12, 0.19, 10.6, 11.0, 11.2], "bonds_at_the_saddle": "Ru–H 2.39 Å", "log10_prefactor": 12.7}, {"step": "Ru(PF3)3* → Ru(PF3)2* + PF3*", "rev-vdW-DF2": [-0.15, 0.42, 8.2, 8.9, 9.5], "r²SCAN+rVV10": [-0.29, 0.38, 8.6, 9.3, 9.8], "optB88-vdW": [-0.1, 0.4, 8.3, 9.0, 9.6], "RPBE": [0.03, 0.57, 6.5, 7.5, 8.3], "bonds_at_the_saddle": "Ru–P 3.30 Å", "log10_prefactor": 12.6}, {"step": "Ru(PF3)2* → Ru(PF3)* + PF3*", "rev-vdW-DF2": [-0.6, 8.4, 9.1, 9.6], "r²SCAN+rVV10": [-0.61, 0.47, 7.4, 8.3, 8.9], "optB88-vdW": [-0.58, 0.35, 8.8, 9.4, 9.9], "RPBE": [-0.52, 0.31, 9.1, 9.7, 10.1], "bonds_at_the_saddle": "Ru–P 3.33 Å", "log10_prefactor": 12.5}, {"step": "Ru(PF3)* → Ru* + PF3*", "rev-vdW-DF2": [-0.04, 0.44, 8.1, 8.9, 9.5], "r²SCAN+rVV10": [0.0, 0.52, 7.3, 8.3, 8.9], "optB88-vdW": [-0.04, 0.46, 7.9, 8.8, 9.4], "RPBE": [-0.13, 0.47, 7.9, 8.7, 9.3], "bonds_at_the_saddle": "Ru–F 3.34 Å", "log10_prefactor": 12.8}, {"step": "PF3* → PF3(g)", "times": "4", "rev-vdW-DF2": [1.81, 1.81, -1.8, 1.3, 3.5], "r²SCAN+rVV10": [2.24, 2.24, -6.4, -2.5, 0.3], "optB88-vdW": [1.8, 1.8, -1.7, 1.5, 3.6], "RPBE": [1.21, 1.21, 4.6, 6.6, 8.0], "log10_prefactor": 17.2}, {"step": "Ru* → Ru(s)", "reaction_energy_eV": {"rev-vdW-DF2": -1.34, "r²SCAN+rVV10": -1.37, "optB88-vdW": -1.26, "RPBE": -1.24}}]}, {"dose": "CH3CH(CH3)OH", "sum": "2 H* → H2(g)", "steps": [{"step": "2 H* → H2*, with no saddle by assumption", "note": "Many starts of H2* fell apart as they relaxed on the learned potential PET-MAD, so the simulation lets it split and rejoin with no saddle, beside any path that has one. DFT didn't test that.", "reaction_energy_eV": {"rev-vdW-DF2": 0.71, "r²SCAN+rVV10": 0.77, "optB88-vdW": 0.67, "RPBE": 0.66}}, {"step": "H2* → H2(g)", "rev-vdW-DF2": [0.52, 0.52, 9.1, 9.9, 10.5], "r²SCAN+rVV10": [0.69, 0.69, 7.3, 8.5, 9.3], "optB88-vdW": [0.44, 0.44, 9.9, 10.6, 11.1], "RPBE": [0.28, 0.28, 11.6, 12.0, 12.3], "log10_prefactor": 14.5}]}]}, "competing_reactions": {"fastest_steps_of_each_reactant_and_ligand": {"RuH2(PF3)4*": [{"step": "RuH2(PF3)4* → RuH(PF3)4* + H*", "rev-vdW-DF2": [-2.07, 0.0, 13.0, 13.1, 13.1], "r²SCAN+rVV10": [-2.5, 0.0, 13.0, 13.1, 13.1], "optB88-vdW": [-1.78, 0.0, 13.0, 13.1, 13.1], "RPBE": [-0.87, 0.0, 12.3, 12.1, 11.9], "bonds_at_the_saddle": "Ru–H 2.78 Å", "log10_prefactor": 13.1}, {"step": "RuH2(PF3)4* → RuH2(PF3)3* + PF3*", "values": "as above"}, {"step": "RuH2(PF3)4* + H* → RuH(PF3)4* + H2*", "note": "Its top isn't a converged saddle, but is held where a learned potential's was.", "rev-vdW-DF2": [-1.35, 0.0, 13.0, 13.1, 13.1], "r²SCAN+rVV10": [-1.73, 0.0, 13.0, 13.1, 13.1], "optB88-vdW": [-1.12, 0.0, 13.0, 13.1, 13.1], "RPBE": [-0.22, 0.59, 6.2, 7.3, 8.0], "log10_prefactor": 13.1}, {"step": "RuH2(PF3)4* → RuH2(PF3)4(g)", "rev-vdW-DF2": [0.66, 0.66, 11.3, 12.4, 13.1], "r²SCAN+rVV10": [1.07, 1.07, 7.0, 8.8, 10.1], "optB88-vdW": [0.89, 0.89, 8.9, 10.4, 11.4], "RPBE": [-0.8, 0.0, 13.0, 13.1, 13.1], "log10_prefactor": 18.2}], "CH3CH(CH3)OH*": [{"step": "CH3CH(CH3)OH* → CH3CH(CH3)OH(g)", "rev-vdW-DF2": [0.91, 0.91, 7.3, 8.9, 9.9], "r²SCAN+rVV10": [1.1, 1.1, 5.3, 7.2, 8.5], "optB88-vdW": [0.97, 0.97, 6.7, 8.4, 9.5], "RPBE": [0.02, 0.02, 13.0, 13.1, 13.1], "log10_prefactor": 16.9}, {"step": "CH3CH(CH3)OH* → CH3CH(CH3)O* + H*", "rev-vdW-DF2": [-0.79, 0.7, 7.7, 8.6, 9.2], "r²SCAN+rVV10": [-0.89, 0.75, 7.1, 8.1, 8.8], "optB88-vdW": [-0.75, 0.75, 7.1, 8.1, 8.8], "RPBE": [-0.51, 0.87, 5.8, 7.1, 7.9], "bonds_at_the_saddle": "O–H 1.43 Å", "log10_prefactor": 14.7}, {"step": "CH3CH(CH3)OH* → CH3CH(CH2)OH* + H*", "rev-vdW-DF2": [-0.24, 0.6, 7.2, 8.1, 8.7], "r²SCAN+rVV10": [-0.37, 0.57, 7.5, 8.3, 8.9], "optB88-vdW": [-0.09, 0.71, 6.0, 7.1, 7.9], "RPBE": [0.12, 0.86, 4.4, 5.7, 6.7], "bonds_at_the_saddle": "C–H 1.52 Å", "log10_prefactor": 13.3}], "PF3*": [{"step": "PF3* → PF2* + F*", "rev-vdW-DF2": [-0.05, 0.91, 3.2, 4.9, 6.1], "r²SCAN+rVV10": [-0.09, 0.92, 3.1, 4.8, 5.9], "optB88-vdW": [-0.01, 0.94, 2.9, 4.6, 5.8], "RPBE": [0.13, 1.07, 1.5, 3.5, 4.9], "bonds_at_the_saddle": "F–P 2.11 Å", "log10_prefactor": 12.9}, {"step": "PF3* → PF3(g)", "values": "as above"}]}, "the_precursor_alone": {"about": "One dose and purge of the precursor on the clean face at 400 °C, in rev-vdW-DF2's simulation.", "gases_given_off_less_taken_up_per_nm2": {"PF3(g)": 27, "HF(g)": 16, "RuH2(PF3)4(g)": -8.2, "H2(g)": 0.45}, "left_on_each_nm2": {"PF*": 3.3, "P*": 3.0}, "one_of_its_routes": "RuH2(PF3)4(g) → Ru(s) + 10/3 PF3(g) + 2 HF(g) + 2/3 P*", "steps": [{"step": "RuH2(PF3)4(g) → RuH2(PF3)4*", "values": "as above"}, {"step": "RuH2(PF3)4* → RuH(PF3)4* + H*", "values": "as above"}, {"step": "RuH(PF3)4* → RuH(PF3)3* + PF3*", "note": "Its top isn't a converged saddle, but is held where a learned potential's was.", "rev-vdW-DF2": [-1.35, 0.0, 13.0, 13.1, 13.1], "r²SCAN+rVV10": [-1.23, 0.0, 13.0, 13.1, 13.1], "optB88-vdW": [-1.4, 0.0, 13.0, 13.1, 13.1], "RPBE": [-2.05, 0.0, 13.0, 13.1, 13.1], "log10_prefactor": 13.1}, {"step": "RuH(PF3)3* → Ru(PF3)3* + H*", "values": "as above"}, {"step": "Ru(PF3)3* → Ru(PF3)2* + PF3*", "values": "as above"}, {"step": "Ru(PF3)2* → Ru(PF3)* + PF3*", "values": "as above"}, {"step": "Ru(PF3)* → Ru* + PF3*", "values": "as above"}, {"step": "PF3* → PF2* + F*", "times": "2/3", "values": "as above"}, {"step": "PF3* → PF3(g)", "times": "10/3", "values": "as above"}, {"step": "PF2* → PF* + F*", "times": "2/3", "rev-vdW-DF2": [-0.2, 0.62, 6.5, 7.6, 8.4], "r²SCAN+rVV10": [-0.28, 0.7, 5.6, 6.9, 7.8], "optB88-vdW": [-0.19, 0.62, 6.5, 7.7, 8.5], "RPBE": [-0.06, 0.73, 5.4, 6.7, 7.6], "bonds_at_the_saddle": "P–F 2.14 Å", "log10_prefactor": 13.1}, {"step": "PF* → F* + P*", "times": "2/3", "rev-vdW-DF2": [0.04, 0.87, 4.0, 5.6, 6.7], "r²SCAN+rVV10": [-0.04, 0.96, 3.0, 4.8, 6.0], "optB88-vdW": [-0.01, 0.82, 4.6, 6.1, 7.1], "RPBE": [0.21, 0.98, 2.9, 4.7, 5.9], "bonds_at_the_saddle": "F–P 2.16 Å", "log10_prefactor": 13.3}, {"step": "F* + H* → HF*", "times": "2", "rev-vdW-DF2": [0.79, 1.14, 1.8, 3.9, 5.3], "r²SCAN+rVV10": [0.95, 1.31, 0.1, 2.4, 4.1], "optB88-vdW": [0.78, 1.16, 1.6, 3.7, 5.2], "RPBE": [0.57, 1.05, 2.9, 4.7, 6.1], "bonds_at_the_saddle": "F–H 1.29 Å", "log10_prefactor": 13.9}, {"step": "HF* → HF(g)", "times": "2", "rev-vdW-DF2": [0.22, 0.22, 11.9, 12.2, 12.3], "r²SCAN+rVV10": [0.33, 0.33, 10.7, 11.2, 11.5], "optB88-vdW": [0.23, 0.23, 11.7, 12.0, 12.2], "RPBE": [-0.04, 0.0, 13.0, 13.1, 13.1], "log10_prefactor": 14.1}, {"step": "Ru* → Ru(s)", "values": "as above"}]}, "by_thermodynamics": {"about": "Each reactant's most favourable overall reaction by itself or with the film, whatever its rate, among the calculated solids and this network's gases, by rev-vdW-DF2's free energy at 300 °C.", "RuH2(PF3)4": {"reaction": "1/3 Ru(s) + RuH2(PF3)4(g) → 2/3 Ru2P(s) + 10/3 PF3(g) + 2 HF(g)", "electronic energy, and free energy at 200, 300 and 400 °C with each gas at 1 bar, in eV": {"rev-vdW-DF2": [2.17, -1.15, -1.81, -2.45], "r²SCAN+rVV10": [3.14, -0.18, -0.83, -1.48], "optB88-vdW": [2.32, -1.0, -1.65, -2.3], "RPBE": [1.67, -1.65, -2.3, -2.95]}, "agreement": "The functionals agree on the sign at 300 °C, where they differ by up to 1.47 eV, or 89% of its mean size."}, "CH3CH(CH3)OH": {"reaction": "CH3CH(CH3)OH(g) → 1/2 C(s) + 1/2 CO2(g) + 2 CH4(g)", "electronic energy, and free energy at 200, 300 and 400 °C with each gas at 1 bar, in eV": {"rev-vdW-DF2": [-0.65, -1.7, -1.89, -2.07], "r²SCAN+rVV10": [-0.63, -1.68, -1.87, -2.05], "optB88-vdW": [-0.7, -1.75, -1.94, -2.12], "RPBE": [-0.94, -1.99, -2.18, -2.36]}, "agreement": "The functionals agree on the sign at 300 °C, where they differ by up to 0.31 eV, or 16% of its mean size."}}, "decomposition_in_the_gas": {"method": "Single points in Gaussian bases in our DFT code, on PBE0-D3(BJ) structures, for the single steps that a search with the learned potential OrbMol-v2 found likeliest. Saddles have transition-state theory's rates, and bonds that break without one a ceiling, from rejoining at every collision. The rates are for 10 Pa of the vapour in 100 Pa of N2, and are forward ones alone, so less is lost where the products rejoin. Surfaces, chains and routes of several steps aren't counted, and can be far faster. Against 5 measured rates of silanes' and aluminium alkyls' eliminations at high pressure, the rates were off by a mean factor of 18.1 in ωB97M-V, 19.8 in PBE0-D3(BJ) and 86.0 in r²SCAN-D4. As free-energy barriers, in ωB97M-V, 8 differences between them of over 0.2 eV (0.68 on average) were 29% off, and 100% had the right sign. So ωB97M-V missed our pass mark (tenfold, with differences under 50% off and 85% right in sign). No transition metal's rate was checked, nor the slowing at low pressure. These rates aren't in the simulation.", "RuH2(PF3)4": {"fastest_at_400_°C": "RuH2(PF3)4 → RuH2(PF3)3 + PF3", "log10 of a ceiling on the calculated channels' forward rate per second at 200, 300 and 400 °C": {"ωB97M-V": [-0.7, 2.8, 5.2], "PBE0-D3(BJ)": [-0.5, 2.6, 4.9], "r²SCAN-D4": [-0.1, 2.9, 5.0], "ωB97M(2)": [-1.4, 1.9, 4.3], "CCSD(T)": [-1.1, 2.2, 4.7]}}, "CH3CH(CH3)OH": {"fastest_at_400_°C": "CH3CH(CH3)OH → CH3CHCH2 + H2O", "log10 of the calculated channels' forward rate per second at 200, 300 and 400 °C": {"ωB97M-V": [-16.1, -10.9, -7.3], "PBE0-D3(BJ)": [-15.7, -10.5, -6.9], "r²SCAN-D4": [-14.0, -9.2, -5.6], "ωB97M(2)": [-16.6, -11.3, -7.6], "CCSD(T)": [-16.9, -11.6, -7.8]}}}}, "simulated_growth": {"about": "Simulated every 25 °C. Growth is the metal's atoms a nm² in the last cycle, and counts from 0.15. It's unlimited, as in chemical vapour deposition, if it's over 30 or if a dose of the precursor by itself still deposits over a quarter as much after 200 to 1,900 s of it, on the shared steps, which lack any traps or routes that this cycle's add. That deposit may then still be changing, by tenfold or more. What one reactant deposits otherwise is named at about that share, and etching is a net loss of the metal. Such rates assume an endless supply of gas. Self-limited growth needn't be saturated, since the cycle may clear the residues that stop a reactant by itself. A window is where growth is self-limited, the metal's share of the deposit is within 9 at.% of the film's, the precursor doesn't go on depositing with its residues, and no foreign solid is named. One is named only if it's favoured at the end of every dose (in unlimited growth, of the precursor's), among the elements and the incomplete set of compounds, nearly all binary, that were calculated. The face also has to hold over one atom a nm² of each of its foreign elements, even if only in whole ligands, so a solid may be favoured within a window too. Of several, the one that gains most for each of its atoms is named, though another may be more stable. All four functionals put every checked deposition from a halide, a carbonyl or RuO4 too far uphill, by about half of its enthalpy's mean size, so a lack of growth, or etching, may be false even where they agree.", "rev-vdW-DF2": {"outcomes": {"50 to 125 °C": "unlimited growth, with solid C favoured", "150 to 200 °C": "no growth of Ru, with solid C favoured", "225 to 650 °C": "unlimited growth, with solid C favoured"}, "°C": [100, 150, 200, 250, 300, 350, 400], "Ru in a cycle": [0.26, 0, 0, 0.36, 0.44, 0.49, 0.59], "Ru from the precursor alone": [0.27, 0.31, 0.28, 0.34, 0.41, 0.49, 0.59], "still_changing_in_the_last_cycle": "550 to 600 °C", "earlier_cycles_that_did_grow_where_the_last_doesn't,_if_ten_or_more": {"150 °C": 60, "175 °C": 11}}, "r²SCAN+rVV10": {"outcomes": {"50 to 150 °C": "unlimited growth, with solid C favoured", "175 to 300 °C": "no growth of Ru, with solid C favoured", "325 to 350 °C": "unlimited growth, with solid C favoured", "375 °C": "unlimited growth; the precursor by itself deposits more if its residues can form Ru2P", "400 to 475 °C": "no growth of Ru, with solid Ru2P favoured; the precursor by itself deposits more if its residues can form Ru2P", "500 to 650 °C": "no growth of Ru, with solid C favoured; the precursor by itself deposits more if its residues can form Ru2P"}, "°C": [100, 150, 200, 250, 300, 350, 400], "Ru in a cycle": [0.27, 0.25, 0, 0, 0, 0.52, 0.052], "Ru from the precursor alone": [0.29, 0.25, 0.3, 0.35, 0.43, 0.5, 0.47], "the same if its residues can form solids": [0.29, 0.25, 0.3, 0.35, 0.43, 0.52, 0.78], "still_changing_in_the_last_cycle": "150 and 400 to 525 °C", "earlier_cycles_that_did_grow_where_the_last_doesn't,_if_ten_or_more": {"175 °C": 37, "400 °C": 62}}, "optB88-vdW": {"outcomes": {"50 to 150 °C": "unlimited growth, with solid C favoured", "175 °C": "no growth of Ru, with solid C favoured", "200 to 250 °C": "unlimited growth, with solid C favoured", "275 to 300 °C": "unlimited growth", "325 to 650 °C": "unlimited growth, with solid C favoured"}, "°C": [100, 150, 200, 250, 300, 350, 400], "Ru in a cycle": [0.32, 0.24, 0.3, 0.52, 0.59, 0.73, 0.65], "Ru from the precursor alone": [0.34, 0.36, 0.31, 0.35, 0.43, 0.44, 0.36], "still_changing_in_the_last_cycle": "125 and 375 to 400 °C", "earlier_cycles_that_did_grow_where_the_last_doesn't,_if_ten_or_more": {"175 °C": 45}}, "RPBE": {"outcomes": {"50 to 625 °C": "no growth of Ru", "650 °C": "no growth of Ru, with solid C favoured"}, "°C": [100, 150, 200, 250, 300, 350, 400], "Ru in a cycle": [0, 0, 0, 0, 0, 0, 0], "Ru from the precursor alone": [0, 0, 0, 0, 0, 0, 0], "at_400_°C_where_the_cycles_give_no_growth": {"left_on_each_nm2": {"C*": 0.054}, "most_limiting_step": "RuH2(PF3)4(g) → RuH2(PF3)4*, in the dose and purge of RuH2(PF3)4. Its barrier on the bare face is 0.80 eV. Made ten times faster both ways, it raises the growth a few cycles later from 5.6e-07 to 1e-06, the most of 44 tried that pile up no residue. Over the last 20 of 200 more cycles the mean growth is 1e-06 with that haste, and 5.4e-07 without."}}, "rev-vdW-DF2, if every adsorbate crowds every other": {"50 to 325 °C": "unlimited growth, with solid C favoured", "350 °C": "unlimited growth", "375 to 650 °C": "unlimited growth, with solid C favoured"}}, "one_simulated_cycle": {"about": "Cycle 100 of rev-vdW-DF2's simulation at 50 °C, on each nm². Only the largest amounts are given.", "doses": [{"dose": "RuH2(PF3)4", "gases_given_off_less_taken_up": {"PF3(g)": 0.85, "RuH2(PF3)4(g)": -0.21, "H2(g)": 0.071}, "left_after_its_purge": {"H*": 5.0, "CH3CC*": 4.5, "O*": 3.7, "PF*": 1.5, "CH*": 0.11, "CO*": 0.054}}, {"dose": "CH3CH(CH3)OH", "gases_given_off_less_taken_up": {"H2(g)": 0.14}, "left_after_its_purge": {"H*": 4.7, "CH3CC*": 4.5, "O*": 3.7, "PF*": 1.5, "CH*": 0.11, "CO*": 0.054}}]}, "simulated_window_up_to_400_°C": {"rev-vdW-DF2": "none", "r²SCAN+rVV10": "none", "optB88-vdW": "none", "RPBE": "none", "agreement": "No functional has one.", "rev-vdW-DF2, if every adsorbate crowds every other": "none"}}